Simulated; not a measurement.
{"formula": "FeAl2O4", "space_group": "Fd-3m", "property": "the elastic constants, and the bulk, shear and Young's moduli, in HSE06+D3", "method": {"name": "small strains in HSE06, starting from the crystal as relaxed in HSE06+D3", "program": "dft", "run_in": "HSE06+D3", "as_run": ["The DFT code strained the relaxed crystal in HSE06+D3. Its stresses aren't corrected for its coarse k-mesh, since we make no such correction for a magnetic insulator."], "by_quantity": ["bulk modulus, elastic constant C₁₁, elastic constant C₁₂, elastic constant C₁₃, elastic constant C₃₃, elastic constant C₄₄, elastic constant C₆₆, isotropic Poisson's ratio, isotropic shear modulus, isotropic Young's modulus: HSE06+D3; near a switch in D3"], "in_general": "The crystal is relaxed in HSE06, with D3 dispersion if its ground state is in HSE06+D3 or has layers, chains or molecules, and strained slightly along each independent direction, in its magnetic order. Each cell's atoms are relaxed on a coarse k-mesh, and r²SCAN's change of stress on a fine one corrects for that, except in magnetic, correlated or nearly gapless insulators. The moduli are Hill's means at 0 K. The DFT code relaxes the crystal and each strained cell's atoms, and gives the stresses. Our own scripts combine them and fit the constants."}, "notes": ["The DFT code strained the relaxed crystal in HSE06+D3. Its stresses aren't corrected for its coarse k-mesh, since we make no such correction for a magnetic insulator."], "caution": "Some of these results are doubtful; see the notes after them.", "structure": {"origin_choice": 2, "cell": {"a": 8.078}, "sites": [["Fe", "8a", 0.125, 0.125, 0.125], ["Al", "16d", 0.5, 0.5, 0.5], ["O", "32e", 0.2652, 0.2652, 0.2652]], "relaxed_in": "HSE06+D3", "starting_structure": "a calculated one from the Materials Project"}, "values": {"bulk_modulus_in_HSE06+D3_in_GPa": "217 (near a switch in D3)", "shear_modulus_in_HSE06+D3_in_GPa": "85 (near a switch in D3)", "Young's_modulus_in_HSE06+D3_in_GPa": "227 (near a switch in D3)"}, "notes_on_the_results": {"notes": ["Elastic constants in GPa (atoms relaxed under strains of about 1%, averaged over magnetic domains): C₁₁ = 282, C₁₂ = 184, C₄₄ = 124.", "A polycrystal, by Hill's mean: bulk modulus 217 GPa, shear modulus 85.5 GPa, Young's modulus 227 GPa, Poisson's ratio 0.33."], "on_the_method": {"caveats": ["D3's coefficients change steeply with this crystal's size, which may have given it a false cell, energy, modulus or magnetic order."]}}, "run_times": {"this_calculation": ["HSE06+D3 relaxation in a fixed cell for the elastic constants, 5 runs (14 atoms, 5×5×5 k-mesh, spin-polarised): from 2.9 min (2 steps) to 17 min (7 steps) on 16 vCPUs, summing to 50 min."]}}